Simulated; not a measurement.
{"formula": "BaIn2ThTe4", "space_group": "P2/m", "property": "electric field gradients and quadrupole couplings", "method": {"name": "r²SCAN+rVV10", "program": "dft", "known_error": "In our tests on 74 crystals, 83 quadrupole couplings of various elements lay typically 10% from the measured ones, and within 25% four times in five, though small ones can be far off."}, "notes": ["The gradients are for atoms at rest. Vzz is the tensor's principal value of largest size. A coupling is the size of eQVzz/h, for the isotope's tabulated quadrupole moment Q (Stone, IAEA, INDC(NDS)-0833, 2021). A site's number counts its element's sites in the structure's order.", "Spin–orbit coupling is left out, which can move the gradients at and beside In, Th and Te. In our tests it moved some heavy elements' by next to nothing, and Bi's in Bi₂Se₃ by over half.", "We haven't compared a gradient at Th with measurement, so the known error doesn't cover it."], "caution": "Some of these results are doubtful; see the notes after them.", "structure": {"cell": {"a": 8.211, "b": 4.645, "c": 8.366, "beta": 108.25}, "sites": [["Ba", "1a", 0, 0, 0], ["In", "1f", 0, 0.5, 0.5], ["In", "1g", 0.5, 0, 0.5], ["Th", "1e", 0.5, 0.5, 0], ["Te", "2m", 0.2816, 0, 0.7689], ["Te", "2n", 0.2768, 0.5, 0.2393]], "relaxed_in": "r²SCAN+rVV10", "starting_structure": "a calculated one from the Alexandria database"}, "values": {"sites": {"Ba": {"Vzz_1e21_V_per_m2": -4.07, "asymmetry": 0.77, "isotope": "137Ba", "quadrupole_coupling_size_MHz": 23.2, "highest_NQR_line_MHz": 12.7}, "In1": {"Vzz_1e21_V_per_m2": 0.71, "asymmetry": 0.97, "Vzz_axis": "along b", "isotope": "115In", "quadrupole_coupling_size_MHz": 13.3, "highest_NQR_line_MHz": 2.04}, "In2": {"Vzz_1e21_V_per_m2": 0.7, "asymmetry": 0.19, "Vzz_axis": "at 19° to its shortest bond (to Te)", "isotope": "115In", "quadrupole_coupling_size_MHz": 13.0, "highest_NQR_line_MHz": 2.17}, "Th": {"Vzz_1e21_V_per_m2": -15.1, "asymmetry": 0.53, "isotope": "229Th", "quadrupole_coupling_size_MHz": 1134, "highest_NQR_line_MHz": 324}, "Te1": {"Vzz_1e21_V_per_m2": -4.41, "asymmetry": 0.67}, "Te2": {"Vzz_1e21_V_per_m2": 3.88, "asymmetry": 0.04}}}, "ground_state": {"method": "r²SCAN+rVV10", "program": "dft", "energy_above_hull_meV_per_atom": 106, "magnetic_order": "none"}, "notes_on_the_results": {"notes": ["By Löwdin's projections, In1's p orbital along the axis of Vzz holds 0.31 electrons, and the two across it 0.34 each on average; In2's p orbital along the axis of Vzz holds 0.40 electrons, and the two across it 0.41 each on average. These counts move charge from anions to cations, so they compare only between sites with like neighbours, and to about 0.03 electron. In our tests an imbalance of under 0.2 electron followed the gradient poorly.", "Where the asymmetry is near 1, Vzz's sign and axis say little.", "The remaining notes are on the crystal's structure and ground state.", "In r²SCAN+rVV10, a gap as narrow as this crystal's is often half the real one, or less."]}, "run_times": {"this_property": ["r²SCAN+rVV10 single point with electric field gradients (8 atoms, 120 k-points): 37 s on 4 vCPUs (Intel Xeon).", "r²SCAN+rVV10 single point (8 atoms, 120 k-points): 45 s on 4 vCPUs (Intel Xeon).", "Together these used 5.5 vCPU-minutes."]}}